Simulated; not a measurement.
{"formula": "KNbWO6", "space_group": "Ima2", "property": "relaxed structure and formation energy", "method": {"name": "r²SCAN", "program": "dft", "known_error": "On oxides and halides in our tests, it missed measured formation enthalpies by 0.07 eV per atom and volumes by 1% on average. Its competing phases and elements may have used any of our builds. Put on one zero, their energies agreed within 0.13 meV per atom in nine of ten, but about one magnetic run in fifty ended in another state."}, "notes": ["The values with spin–orbit coupling rest on a further run, with no atom moved. All the others leave it out.", "The hull is built from a list of measured and predicted phases of these elements, in the same method. Most of those were relaxed by a learned potential and then loosely by DFT, which in a few left the potential's cell as it was.", "In our tests the cohesive energies of 22 transition metals missed by 0.4 eV per atom on average, and a compound carries its elements' errors in proportion.", "A label such as O1 counts that element's sites, in the structure's order.", "The formation energy is relative to bcc K, bcc Nb, bcc W and O₂ molecules.", "Our list of phases has no other structure of this formula, so none was compared.", "The relaxed crystal is itself among the listed phases, one from the Materials Project.", "In a wide-gap oxide of Ti, V, Nb, Ta, Mo or W, the gap in r²SCAN is typically 0 to 15% below the measured edge of absorption, by our tests.", "With spin–orbit coupling a gap in r²SCAN is usually too narrow, so it needn't be nearer the real one than the gap without."], "caution": "Some of these results are doubtful; see the notes after them.", "values": {"formation_energy_eV_per_atom": -2.599, "energy_above_hull_meV_per_atom": 0, "cohesive_energy_eV_per_atom": 6.19, "band_gap_eV": 3.68, "gap_is_direct": true, "least_direct_gap_eV": 3.68, "density_g_per_cm3": 4.81, "volume_Å3_per_atom": 15.8, "magnetic_order": "none", "formation_energy_with_spin_orbit_eV_per_atom": -2.593, "band_gap_with_spin_orbit_eV": 3.57, "least_direct_gap_with_spin_orbit_eV": 3.57, "dimensions_of_bonding": 3, "is_polar": true, "nearest_neighbours_Å": {"W–O": 1.76, "Nb–O": 1.9, "K–O": 2.73}, "neighbours": {"K": "6 O at 2.73 to 3.17 Å [3 more O at 3.56 to 3.66 Å]", "Nb": "6 O (2 at 1.90, 2 at 1.97 and 2 at 2.08 Å) [NbO₆ octahedron, angles 85 to 97°]", "W": "6 O (5 at 1.76 to 1.96 and 1 at 2.29 Å) [WO₆ octahedron, uneven bonds, angles 79 to 99°]", "O1": "2 Nb at 1.97 Å (138° apart) and 2 K at 2.90 and 2.95 Å", "O2": "2 W at 1.76 and 2.29 Å (139° apart)", "O3": "1 W at 1.84 Å, 1 Nb at 2.08 Å (W–O–Nb 133°) and 1 K at 2.73 Å", "O4": "1 Nb at 1.90 Å, 1 W at 1.96 Å (Nb–O–W 152°) and 1 K at 3.17 Å"}, "shortest_distances_of_other_pairs_Å": {"Nb–W": 3.61, "Nb–Nb": 3.67, "W–W": 3.8, "K–Nb": 3.83, "K–W": 3.96}, "lowest_mixture_of_other_formulas": [{"formula": "K2W2O7", "space_group": "P2_1/c", "share_of_atoms": 0.407, "formation_energy_eV_per_atom": -2.396, "structure_is_from": "the Materials Project"}, {"formula": "KNb5O13", "space_group": "Pbcm", "share_of_atoms": 0.352, "formation_energy_eV_per_atom": -2.877, "structure_is_from": "the Materials Project"}, {"formula": "KNbW2O9", "space_group": "P1", "share_of_atoms": 0.241, "formation_energy_eV_per_atom": -2.514, "structure_is_from": "the Materials Project"}], "energy_above_that_mixture_meV_per_atom": -6}, "structure": {"cell": {"a": 7.332, "b": 10.204, "c": 7.603}, "sites": [["K", "4b", 0.25, 0.1635, 0], ["Nb", "4a", 0, 0, 0.3838], ["W", "4b", 0.25, 0.7521, 0.6549], ["O", "4b", 0.25, 0.067, 0.3584], ["O", "4b", 0.25, 0.6815, 0.369], ["O", "8c", 0.0676, 0.6295, 0.6822], ["O", "8c", 0.0697, 0.63, 0.0498]], "relaxed_in": "r²SCAN", "before_relaxation": {"source": "a calculated one from the Materials Project", "space_group": "Ima2", "cell": {"a": 7.449, "b": 10.559, "c": 7.444}, "sites": [["K", "4b", 0.25, 0.1551, 0], ["Nb", "4a", 0, 0, 0.4383], ["W", "4b", 0.25, 0.7457, 0.6863], ["O", "4b", 0.25, 0.0653, 0.4197], ["O", "4b", 0.25, 0.6916, 0.4264], ["O", "8c", 0.0654, 0.6271, 0.7337], ["O", "8c", 0.0671, 0.6284, 0.1139]]}}, "notes_on_the_results": {"notes": ["DFT reaches this structure both by itself and after a learned potential has taken the relaxation's first steps. No distortion of lower symmetry was looked for, except any that an order of spins or orbitals brings, so the crystal may be unstable against one.", "The crystal's relaxation moved far from the starting structure.", "Through its 6 O, Nb shares corners with 2 Nb (Nb–O–Nb 138°) and 4 W. Through its 6 O, W shares corners with 4 Nb and 2 W (W–O–W 139°). That count leaves out K.", "No moments survive from a start with parallel spins.", "The band gap is direct, at a point near k = (0.67, 0, 0). The valence bands are as high at the zone-boundary point k = (0.5, 0.5, 0), to within 0.01 eV. The conduction bands are as low at the zone-boundary point k = (0, 1, 0), to within 0.01 eV. Here k is in the reciprocal axes of the conventional cell."]}, "run_times": {"relaxation_and_ground_state": ["The learned potential PET-MAD, first guess at the structure, which DFT may not use (18 atoms): 17 s on 4 vCPUs (AMD EPYC).", "r²SCAN single point, 3 runs (18 atoms): from 12 s (3×3×3 k-mesh, spin-polarised) to 71 s (45 k-points, spin-polarised) on 4 vCPUs, summing to 97 s.", "r²SCAN single point (18 atoms, 5×5×5 k-mesh): 9 s on 16 vCPUs (Intel Xeon).", "r²SCAN relaxation (18 atoms, 45 k-points, 9 steps): 10 s on 16 vCPUs (AMD EPYC).", "r²SCAN relaxation (18 atoms, 3×3×3 k-mesh, 10 steps): 26 s on 4 vCPUs (Intel Xeon 6975P-C).", "r²SCAN single point with band energies, 2 runs (18 atoms, 45 k-points): 11 s (bands at 31 k-points) and 23 s (bands at 56 k-points) on 4 vCPUs.", "r²SCAN+SOC single point with band energies (18 atoms, 3×3×3 k-mesh, bands at 10 k-points): 51 s on 4 vCPUs (Intel Xeon 6975P-C).", "r²SCAN+SOC single point with band energies (18 atoms, 3×3×3 k-mesh, with a search for the band edges over many further k-points): 40 s on 16 vCPUs (Intel Xeon).", "Together these used 31 vCPU-minutes."]}}